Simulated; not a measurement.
{"formula": "CdZnS2", "space_group": "Pna2_1", "property": "point defect", "of": {"defect": "S on Zn's site"}, "method": {"name": "r²SCAN supercell at one k-point, searched from several starting structures in PBEsol, corrected for its size, and set against HSE06's band edges", "program": "VASP 6.6.1, with our DFT code for the band edges and the permittivity, and pydefect 0.10.1 for the correction"}, "notes": ["Charges from +4 to −2 were calculated, in a supercell of 48 atoms whose images lie 9.5 Å apart. There, at one mean-value k-point, away from Γ, VASP relaxed 27 defect structures with PBEsol, and then, with r²SCAN, the best at each charge that the defect held. A relaxation stops, often at its first step in the second functional, once it is predicted to gain under 4 meV more in the first or 8 meV in the second, and that gain is counted. One that runs out of steps may have up to 50 meV left. The size correction (after Kumagai and Oba) uses a static permittivity of 8.6 to 9.2 by axis.", "The remaining notes are on the crystal's structure and ground state.", "The gap in r²SCAN is typically 20 to 30% too narrow, by our tests."], "caution": "Some of these results are doubtful; see the notes after them.", "values": {"host_band_gap_eV": 2.69, "stable_charges": [2, 1, 0, -1, -2], "transition_levels": [{"charges": "+2/+1", "above_valence_band_eV": 0.34, "below_conduction_band_eV": 2.34}, {"charges": "+1/0", "above_valence_band_eV": 0.76, "below_conduction_band_eV": 1.92}, {"charges": "0/-1", "above_valence_band_eV": 1.91, "below_conduction_band_eV": 0.78}, {"charges": "-1/-2", "above_valence_band_eV": 2.06, "below_conduction_band_eV": 0.63}], "formation_energy_with_fermi_level_at_valence_band_top_eV": {"+2": 1.06, "+1": 1.4, "0": 2.16, "-1": 4.07, "-2": 6.13}, "formation_energy_with_fermi_level_in_mid_gap_eV": 2.16, "growth_for_these_energies": {"favours_the_defect": "most", "chemical_potentials_from_elements_at_0_K_eV": {"S": 0.0, "Zn": -1.96}, "in_equilibrium_with": ["the phases into which the crystal would decompose, in its place", "elemental S", "solid ZnS from the Materials Project"]}, "opposite_growth": {"chemical_potentials_from_elements_at_0_K_eV": {"S": -1.62, "Zn": -0.34}, "in_equilibrium_with": ["the phases into which the crystal would decompose, in its place", "elemental Cd", "solid CdS from the Materials Project", "solid ZnS from the Materials Project"], "adds_to_formation_energy_eV": 3.24}, "unpaired_electrons": {"+2": 0, "+1": 1, "0": 0, "-1": 1, "-2": 0}, "capture_of_a_carrier": {"charge_before": -1, "captures": "hole", "zero_phonon_line_eV": 1.91, "relaxation_energy_eV": 0.95, "mean_phonon_energy_meV": 20, "huang_rhys_factor": 48.4, "classical_barrier_to_nonradiative_capture_eV": 0.24, "emission_peak_if_radiative_eV": 0.96, "emission_width_at_300_K_eV": 0.53}}, "structure": {"cell": {"a": 6.866, "b": 7.988, "c": 6.5}, "sites": [["Cd", "4a", 0.0876, 0.1235, 0], ["Zn", "4a", 0.0781, 0.6261, -0.0003], ["S", "4a", 0.0678, 0.6115, 0.6402], ["S", "4a", 0.097, 0.1386, 0.6083]], "relaxed_in": "r²SCAN", "starting_structure": "a calculated one from the Alexandria database"}, "ground_state": {"method": "r²SCAN", "program": "our DFT code", "energy_above_hull_meV_per_atom": 6, "magnetic_order": "none"}, "notes_on_the_results": {"notes": ["Aligned by the mean electrostatic potential, HSE06's valence-band top lies 0.42 eV below r²SCAN's, and its conduction-band bottom 0.19 eV above r²SCAN's, whose gap is 2.07 eV with the supercell's settings. Unless it is said below, a deep level stays put while those edges move, so its depth changes by that edge's shift.", "At a charge of +2, it has 2 S at 2.05 to 2.13 Å, where Zn had 4 S at 2.34 Å (of which 2 S are now 2.62 to 2.65 Å away). At a charge of +1, with one unpaired electron and 77% of the atoms' spin on three S, it has 2 S at 2.12 Å, where Zn had 4 S at 2.34 Å (of which 2 S are now 2.79 to 2.86 Å away), and lies 0.5 Å off the site. At a charge of 0, it has 3 S at 2.21 to 2.57 Å, where Zn had 4 S at 2.34 Å (of which 1 S is now 3.25 Å away), and lies 0.9 Å off the site. At a charge of −1, with one unpaired electron and 54% of the atoms' spin on one S, it has 2 S at 2.12 to 2.58 Å, where Zn had 4 S at 2.34 Å (of which 2 S are now 2.95 to 3.34 Å away), and lies 1.1 Å off the site. At a charge of −2, it has 2 S at 2.31 to 2.55 Å and 2 Cd at 2.68 to 2.73 Å, where Zn had 4 S at 2.34 Å (of which 2 S are now 3.44 to 3.47 Å away), and lies 1.6 Å off the site, and one S atom has moved 1.1 Å away from the defect's site.", "These energies put the crystal 6 meV per atom above its competing phases of other formulas, which is within the functional's error, so it is taken as level with them, which narrows the chemical potentials' range or fixes them.", "At a charge of −1 the defect can capture a hole from the valence-band top, which frees 1.91 eV. The atoms then move, by 6.9 amu^½ Å in mass-weighted distance, and give 0.95 eV to phonons, so the emission peaks at 0.96 eV. Of that relaxation, 0.12 eV is the correction for the cell's size, mostly for the ions' polarisation beyond it. The motion and its forces are only those within the cell. By the forces that set off that motion, the phonons' mean energy is 20 meV, and so the Huang–Rhys factor is 48. That makes the band 0.32 eV wide at half its height in the cold, and 0.53 eV at 300 K. The two states' parabolas cross 0.24 eV up, which is the classical barrier to capture without light. Any error in HSE06's gap passes into these energies. Stiff modes rule the phonons' mean energy, so the Huang–Rhys factor is a lower bound. In our tests in GaN, this method's emission peaks were 0.15 to 0.9 eV too low.", "The level (+2/+1) lies inside r²SCAN's own valence band, and would leave the gap if it moved with that edge to HSE06's. The charge −1 is stable by only 0.07 eV, which is within this method's error, so it may not be stable at all. Only the nearest neighbours are listed, so longer bonds may be left out. HSE06 often makes so wide a gap too narrow, by a few tenths of an eV or, in the widest, by over 2 eV, so levels may lie further from one edge or both than is given, and one just inside the true gap may be missed. The edges' error also passes into the formation energies of charged states, and of those with a shallow or localised carrier."], "on_the_method": {"known_error": "This sort of defect wasn't checked systematically, but donors' levels deeper than 0.1 eV were 0.4 eV from measured ones on average, and anion vacancies' 0.6 eV; formation energies were 0.5 eV off for Schottky and Frenkel pairs, nearly all in halides, and a like calculation of neutral oxygen vacancies was 0.8 eV off."}}, "run_times": {"this_property": ["Our DFT code, r²SCAN single point (16 atoms, 36 k-points): 22 s on 4 vCPUs (AMD EPYC).", "Our DFT code, HSE06 single point (16 atoms, 36 k-points): 91 s on 16 vCPUs (AMD EPYC).", "Our DFT code, r²SCAN single point with band energies (16 atoms, 54 k-points, bands at 4 k-points): 28 s on 4 vCPUs (AMD EPYC).", "Our DFT code, r²SCAN DFPT Γ-point phonons, permittivity and Born charges with their ground state (16 atoms, 48 k-points, 150-point k-mesh for the density and further k-points of its own for the field's response): 2.8 min on 16 vCPUs (AMD EPYC).", "pydefect, finite-size charge corrections, 26 runs: 1 to 3 s each on 4 vCPUs (AMD EPYC), summing to 55 s.", "Its runs, timed or not, include those on the perfect crystal, and any on an element, but not those behind its hull of competing phases."]}}